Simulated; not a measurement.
{"formula": "FeRh3Ir4", "space_group": "C2/m", "property": "Mössbauer parameters", "of": {"nucleus": "193Ir"}, "method": {"name": "r²SCAN", "program": "dft", "known_error": "These runs use the DFT code's usual PAW data, as the ground state did."}, "notes": ["The hyperfine field rests on the calculated magnetic order, leaves out its orbital and dipolar parts, which can be as large, and isn't given as a value. It has hardly been tested at this nucleus, and may be several times off.", "Spin–orbit coupling is left out, which can move the gradients at and beside Ir. In our tests it moved some heavy elements' by next to nothing, and Bi's in Bi₂Se₃ by over half.", "The gradients are those of the magnetic state, whose order, uneven filling of the orbitals or slight distortion can give a site a gradient or an asymmetry that the structure's symmetry forbids.", "The remaining notes are on the crystal's structure and ground state.", "r²SCAN puts the magnetic metals Cr, Fe and Co too low in energy beside many of their compounds, so one that has been made can seem unstable, most of all where that element is among its competing phases.", "r²SCAN can give a metal moments that are too large, or that the real one lacks, and can choose the wrong order."], "caution": "Some of these results are doubtful; see the notes after them.", "structure": {"cell": {"a": 18.11, "b": 2.704, "c": 4.673, "beta": 104.55}, "sites": [["Fe", "2a", 0, 0, 0], ["Rh", "2d", 0, 0.5, 0.5], ["Rh", "4i", 0.2489, 0, 0.2496], ["Ir", "4i", 0.1246, 0, 0.4617], ["Ir", "4i", 0.3772, 0, 0.04]], "relaxed_in": "r²SCAN", "starting_structure": "a calculated one from the Alexandria database"}, "values": {"sites": {"Ir1": {"isomer_shift_mm_per_s": 0.47, "quadrupole_splitting_mm_per_s": -0.38, "Vzz_1e21_V_per_m2": -2.43, "asymmetry": 0.23, "Vzz_axis": "at 71° to its shortest bond (to Rh)", "contact_hyperfine_field_T": null}, "Ir2": {"isomer_shift_mm_per_s": 0.43, "quadrupole_splitting_mm_per_s": 0.16, "Vzz_1e21_V_per_m2": 1.02, "asymmetry": 0.0, "Vzz_axis": "towards a neighbouring Rh", "contact_hyperfine_field_T": null}}, "mean_isomer_shift_mm_per_s": 0.45}, "ground_state": {"method": "r²SCAN", "program": "dft", "energy_above_hull_meV_per_atom": 26, "magnetic_order": "antiferromagnetic"}, "notes_on_the_results": {"notes": ["The parameters are for atoms at rest. Velocities are for the γ ray of 73 keV. The splitting has the sign of eQVzz, for the ground level's tabulated quadrupole moment Q of +751 mb (Stone, IAEA, INDC(NDS)-0833, 2021). A site's number counts its element's sites in the structure's order.", "At Ir1, a coarser mesh of k-points changes the quadrupole splitting by 0.06 mm/s.", "At Ir1 the calculation gives a contact hyperfine field of size 4.0 T.", "At Ir2, a coarser mesh of k-points changes the quadrupole splitting by 0.04 mm/s.", "At Ir2 the calculation gives a contact hyperfine field of size 26.1 T.", "By Löwdin's projections in the DFT code, Ir1's d orbitals hold 7.87 electrons, and dxy + dx²−y² − (dxz + dyz)/2 − dz² is −0.01, with z along the axis of Vzz; Ir2's d orbitals hold 7.91 electrons, and dxy + dx²−y² − (dxz + dyz)/2 − dz² is +0.03, with z along the axis of Vzz. These counts move charge from anions to cations, so they compare only between sites with like neighbours, and to about 0.03 electron. A positive imbalance makes Vzz more positive, but uneven p orbitals, which aren't counted, often outweigh it.", "The isomer shift is against Ir metal, from the density at the nucleus by a straight line that is fitted to the measured shifts of 7 sites. So few sites make the known error itself unsure, and five of them are complex ions, which we calculated in salts of our own choice."]}, "run_times": {"this_property": ["r²SCAN single point with electric field gradients (16 atoms, 1,080 k-points, spin-polarised): 2.7 min on 16 vCPUs (Intel Xeon).", "r²SCAN single point with electric field gradients on a coarser k-mesh as a check (16 atoms, 480 k-points, spin-polarised): 3.3 min on 16 vCPUs (Intel Xeon).", "r²SCAN single point (16 atoms, 480 k-points, spin-polarised): 73 s on 16 vCPUs (AMD EPYC).", "Together these used 1.9 vCPU-hours."]}}